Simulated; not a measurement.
{"formula": "Ti3CrCo2", "space_group": "Cmmm", "property": "Bader charges", "method": {"name": "r²SCAN, with Bader's analysis of the density", "program": "our DFT code", "known_error": "In our tests on over 100 crystals, our DFT code's and VASP's mean charges of an element differed by 0.01 e in the median, and by about 0.3 e at most, in perchlorates, where our DFT code's match a calculation with all the electrons."}, "notes": ["Sites are numbered by element in the order of the structure's list, and are given only where an element's atoms differ by 0.05 e or more.", "A Bader charge is not an oxidation state: in a salt it's usually smaller, and in an alloy it also counts how the atoms share the space.", "Our own script averages the atoms' charges, and gives any maximum of the density on a bond between two like atoms of a non-metal or metalloid to those atoms.", "Electrons between the atoms, as in an electride, count as an atom's unless the density has a maximum there.", "The remaining notes are on the crystal's structure and ground state.", "r²SCAN puts the magnetic metals Cr, Fe and Co too low in energy beside many of their compounds, so one that has been made can seem unstable, most of all where that element is among its competing phases.", "r²SCAN can give a metal moments that are too large, or that the real one lacks, and can choose the wrong order."], "values": {"mean_charges_e": {"Ti": 1.19, "Cr": -0.84, "Co": -1.37}, "charges_of_unlike_sites_e": {"Ti1": 1.14, "Ti2": 1.22}, "mean_basin_volumes_Å3": {"Ti": 10.3, "Cr": 16.2, "Co": 17.2}}, "structure": {"cell": {"a": 4.271, "b": 12.812, "c": 2.973}, "sites": [["Ti", "2a", 0, 0, 0], ["Ti", "4i", 0, 0.3323, 0], ["Cr", "2c", 0.5, 0, 0.5], ["Co", "4j", 0, 0.1662, 0.5]], "relaxed_in": "r²SCAN", "starting_structure": "a calculated one from the Alexandria database"}, "ground_state": {"method": "r²SCAN", "program": "our DFT code", "energy_above_hull_meV_per_atom": 52, "magnetic_order": "ferromagnetic"}, "run_times": {"this_property": ["Our DFT code, r²SCAN single point with Bader charges (6 atoms, 1,056 k-points, spin-polarised): 85 s on 4 vCPUs (AMD EPYC)."]}}